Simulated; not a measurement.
{"formula": "AlTaO4", "space_group": "Pbcn", "property": "point defect", "of": {"defect": "interstitial Al"}, "method": {"name": "r²SCAN supercell at one k-point, searched from several starting structures in PBEsol, corrected for its size, and set against HSE06's band edges", "program": "VASP 6.6.1, with our DFT code for the band edges and the permittivity, and pydefect 0.10.1 for the correction", "known_error": "This sort of defect wasn't checked systematically, but donors' levels deeper than 0.1 eV were 0.4 eV from measured ones on average, and anion vacancies' 0.6 eV; formation energies were 0.5 eV off for Schottky and Frenkel pairs, nearly all in halides, and a like calculation of neutral oxygen vacancies was 0.8 eV off."}, "notes": ["Charges from +3 to +1 were calculated, in a supercell of 96 atoms whose images lie 9.5 Å apart. There, at one mean-value k-point, away from Γ, VASP relaxed six defect structures with PBEsol, and then, with r²SCAN, the best at each charge that the defect held. A relaxation stops, often at its first step in the second functional, once it is predicted to gain under 4 meV more in the first or 8 meV in the second, and that gain is counted. One that runs out of steps may have up to 50 meV left. The size correction (after Kumagai and Oba) uses a static permittivity of 17 to 46 by axis.", "Only its likeliest places were calculated, so a lower one may have been missed. Only the nearest neighbours are listed, so longer bonds may be left out. In such a compound of Ta, HSE06's gap may be too wide as well as too narrow, and the levels' depths err with it. The edges' error also passes into the formation energies of charged states, and of those with a shallow or localised carrier.", "The remaining notes are on the crystal's structure and ground state.", "In a wide-gap oxide of Ti, V, Nb, Ta, Mo or W, the gap in r²SCAN is typically 0 to 15% below the measured edge of absorption, by our tests."], "caution": "Some of these results are doubtful; see the notes after them.", "values": {"host_band_gap_eV": 4.96, "stable_charges": [3, 2, 1], "further_charges_may_be_stable": true, "transition_levels": [{"charges": "+3/+2", "above_valence_band_eV": 4.19, "below_conduction_band_eV": 0.76, "kind": "electron localised at the defect"}, {"charges": "+2/+1", "above_valence_band_eV": null, "below_conduction_band_eV": null}], "formation_energy_with_fermi_level_at_valence_band_top_eV": {"+3": -9.73, "+2": -5.54, "+1": null}, "formation_energy_with_fermi_level_in_mid_gap_eV": -2.29, "growth_for_these_energies": {"favours_the_defect": "most", "chemical_potentials_from_elements_at_0_K_eV": {"Al": -1.71}, "in_equilibrium_with": ["solid Al₂O₃ from the Materials Project", "solid Al₂Ta₆O₁₁ from our own calculations"]}, "opposite_growth": {"chemical_potentials_from_elements_at_0_K_eV": {"Al": -6.78}, "in_equilibrium_with": ["O₂ gas at 1000 K and 1 bar", "solid Ta₂O₅ (structure by analogy)"], "adds_to_formation_energy_eV": 5.07}, "unpaired_electrons": {"+3": 0, "+2": 1}, "capture_of_a_carrier": {"charge_before": 2, "captures": "hole", "zero_phonon_line_eV": 4.19, "relaxation_energy_eV": 0.95, "mean_phonon_energy_meV": 88, "huang_rhys_factor": 10.8, "classical_barrier_to_nonradiative_capture_eV": 2.78, "emission_peak_if_radiative_eV": 3.25, "emission_width_at_300_K_eV": 0.7}}, "structure": {"cell": {"a": 4.473, "b": 11.286, "c": 4.759}, "sites": [["Al", "4c", 0, 0.0651, 0.25], ["Ta", "4c", 0, 0.3319, 0.25], ["O", "8d", 0.2261, 0.1873, 0.081], ["O", "8d", 0.2329, 0.0573, 0.5771]], "relaxed_in": "r²SCAN", "starting_structure": "a measured one from the Crystallography Open Database"}, "ground_state": {"method": "r²SCAN", "program": "our DFT code", "energy_above_hull_meV_per_atom": 0, "magnetic_order": "none"}, "notes_on_the_results": {"notes": ["Aligned by the mean electrostatic potential, HSE06's valence-band top lies 0.79 eV below r²SCAN's, and its conduction-band bottom 0.28 eV above r²SCAN's, whose gap is 3.88 eV with the supercell's settings. These values leave out spin–orbit coupling, which narrows the ground state's gap by 0.02 eV. Unless it is said below, a deep level stays put while those edges move, so its depth changes by that edge's shift.", "At the level (+3/+2) the electron is localised on a single Ta (one with 6 O neighbours). Its energy is taken from the orbital that it fills, in the distorted cell with that orbital empty, since r²SCAN would spread it out, and moves with the conduction-band bottom from r²SCAN to HSE06. The level (+2/+1) isn't given: a further electron may well be held like the one before it, but this method can't show how deeply. It isn't known whether the defect can turn negative.", "At a charge of +3, it has 6 O at 1.86 to 1.89 Å. At a charge of +2 the defect has the localised electron. 72% of its orbital is on one Ta. The Ta's 6 bonds to O, of 1.90 to 2.18 Å, lengthen by between 0.01 and 0.10 Å.", "From its element at 0 K, whatever else that would form, it costs 1.71 eV less.", "At a charge of +2 the defect can capture a hole from the valence-band top, which frees 4.19 eV. The atoms then move, by 1.5 amu^½ Å in mass-weighted distance, and give 0.95 eV to phonons, so the emission peaks at 3.25 eV. Of that relaxation, 0.39 eV is the correction for the cell's size, mostly for the ions' polarisation beyond it. The motion and its forces are only those within the cell. By the forces that set off that motion, the phonons' mean energy is 88 meV, and so the Huang–Rhys factor is 11. That makes the band 0.68 eV wide at half its height in the cold, and 0.70 eV at 300 K. The two states' parabolas cross 2.8 eV up, which is the classical barrier to capture without light. Any error in HSE06's gap passes into these energies. Stiff modes rule the phonons' mean energy, so the Huang–Rhys factor is a lower bound. The hole is taken from its band's edge, though by this method it first traps itself in this crystal, by 0.70 eV, which would lower the zero-phonon line by as much. In our tests in GaN, this method's emission peaks were 0.15 to 0.9 eV too low.", "By this method an electron also traps itself in the perfect crystal, by 0.25 eV, so no more than the rest of its depth binds it to the defect. Whether a charge more negative than +1 is stable isn't known, since that turns on an energy that this method can't give.", "These numbers aren't settled, and are only for information. With the Fermi level at the valence-band top, the formation energy came out at −0.64 eV or less at a charge of +1 and 4.30 eV or less at 0. A bound isn't a run's energy, but that of the next charge with a weakly bound carrier added.", "O₂ is taken as no richer than at 1000 K and 1 bar, and all else is at 0 K. With the Fermi level less than 3.24 eV above the valence-band top its energy is below zero, so it would form until it had pushed the Fermi level back."]}, "run_times": {"this_property": ["Our DFT code, r²SCAN single point (24 atoms, 40 k-points): 12 s on 4 vCPUs (Intel Xeon Platinum 8259CL).", "Our DFT code, HSE06 single point with band energies (24 atoms, 30 k-points, bands at 3 k-points): 61 s on 16 vCPUs (AMD EPYC).", "Our DFT code, r²SCAN single point with band energies (24 atoms, 108 k-points, bands at 4 k-points): 14 s on 4 vCPUs (AMD EPYC).", "Our DFT code, r²SCAN DFPT Γ-point phonons, permittivity and Born charges with their ground state (24 atoms, 40 k-points, further k-points of its own for the field's response): 39 s on 16 vCPUs (AMD EPYC).", "pydefect, finite-size charge corrections, 11 runs: 2 to 6 s each on 4 vCPUs, summing to 40 s.", "Its runs, timed or not, include those on the perfect crystal, and any on an element, but not those behind its hull of competing phases."]}}